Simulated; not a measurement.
{"formula": "Cu3PSe4", "space_group": "Pmn2_1", "property": "point defect", "of": {"defect": "Br on Se's site", "site": ["Se", "4b", 0.2427, 0.6639, 0.6168]}, "method": {"name": "HSE06 supercell at one k-point, with the atoms held where r²SCAN left them after a search in PBEsol, and corrected for its size", "program": "VASP 6.6.1, with our DFT code for the band gap and the permittivities, our DFT code for the step to the valence-band top, and pydefect 0.10.1 for the correction", "known_error": "Twenty donors' levels were 0.13 eV from measured ones on average, but the eight deeper than 0.1 eV were 0.3 off and the worst 1.2. Any check of this hybrid's levels against measurement, here or in the notes, used r²SCAN's step from the supercell's highest filled level to the valence-band top. None was repeated with the hybrid's own step, which is used here. That step is calculated in our DFT code, and is taken to be the same in VASP."}, "notes": ["Only the nearest neighbours are listed, so longer bonds may be left out.", "The remaining notes are on the crystal's structure and ground state.", "r²SCAN puts Cu's and Ag's filled d levels too high, so such a compound's gap is typically 0.6 to 1.1 eV too narrow, and can close."], "caution": "Some of these results are doubtful; see the notes after them.", "values": {"host_band_gap_eV": 1.06, "stable_charges": [0, -1], "further_charges_may_be_stable": true, "transition_levels": [{"charges": "0/-1", "above_valence_band_eV": null, "below_conduction_band_eV": null}]}, "structure": {"cell": {"a": 7.675, "b": 6.668, "c": 6.377}, "sites": [["Cu", "2a", 0, 0.1539, 0], ["Cu", "4b", 0.2465, 0.3242, 0.4897], ["P", "2a", 0, 0.8275, 0.4989], ["Se", "2a", 0, 0.1453, 0.623], ["Se", "2a", 0, 0.8214, 0.1423], ["Se", "4b", 0.2427, 0.6639, 0.6168]], "relaxed_in": "r²SCAN", "starting_structure": "a measured one from the Crystallography Open Database"}, "ground_state": {"method": "r²SCAN", "program": "our DFT code", "energy_above_hull_meV_per_atom": 0, "magnetic_order": "none"}, "notes_on_the_results": {"notes": ["Charges from +1 to −1 were calculated, in a supercell of 64 atoms whose images lie 12.0 Å apart. There, at one mean-value k-point, away from Γ, VASP relaxed ten defect structures with PBEsol, and then, with r²SCAN, the best at each charge that the defect held. A relaxation stops, often at its first step in the second functional, once it is predicted to gain under 4 meV more in the first or 8 meV in the second, and that gain is counted. One that runs out of steps may have up to 50 meV left. The size correction (after Kumagai and Oba) uses a static permittivity of 12.3 to 13.1 by axis, from our DFT code's perturbation theory with r²SCAN. That functional gives this crystal a direct gap of only 0.34 eV, so the permittivity is a rough one, from a coarse k-mesh that avoids the points of high symmetry. Of three sites it is on the one that is lowest at a charge of +1, by 0.30 and 0.45 eV in PBEsol. Its other charges were started only there, and on another site its levels may differ.", "VASP then ran HSE06 on two of the defect's structures and on the perfect cell, with the atoms held. Those are the states that were stable in r²SCAN or might become so, and the hybrid hasn't tested any other charge. The valence-band top is the perfect cell's highest level, moved by HSE06's own step from its k-point to the true top, and the gap of 1.1 eV is HSE06's by our DFT code. The step from the perfect cell's highest filled level to the valence-band top is 0.22 eV, by two HSE06 runs in our DFT code on r²SCAN's structures: the perfect supercell at its one k-point, and the crystal's own cell on a k-mesh. Having only one k-point shifts that level, usually downwards through the exact exchange, and counting the step from it cancels that error.", "A carrier is widely spread in the hybrid. In so small a cell its exchange with itself and the size correction then make its level too deep, so that isn't settled. In our tests such acceptors came out 0.15 to 0.35 eV deeper than measured.", "As the Fermi level rises through the gap, the defect's charge goes from 0 to −1. (0/−1) isn't settled, and came out 0.30 eV above the valence-band top and 0.76 eV below the conduction-band bottom. No positive state was found to be stable in the gap.", "Counting from the valence-band top, the study from r²SCAN's energies, in the same gap, has (0/−1) shallow, about 0.038 eV from the valence-band top by a hydrogen-like model. Not all of that study's levels are settled.", "At a charge of 0, with one unpaired electron and 51% of the atoms' spin on one P, three Se, two Cu and one Br, it has 3 Cu at 2.44 to 2.50 Å, where Se had 1 P at 2.29 Å and 3 Cu at 2.38 to 2.44 Å, and lies 0.7 Å off the site. At a charge of −1, it has 3 Cu at 2.45 to 2.54 Å, where Se had 1 P at 2.29 Å and 3 Cu at 2.38 to 2.44 Å, and lies 0.8 Å off the site.", "At a charge of 0, HSE06 leaves a force of 0.8 eV/Å, net of any in the perfect cell, on an atom, so that state might gain up to some tenths of an eV by relaxing. At a charge of 0 a carrier has a wide orbital, which in so small a cell gains up to 0.10 eV too much by exchange with itself, so it may be bound that much less.", "The study in r²SCAN has this doubt. By a count of its electrons it could be a donor, but no run at a positive charge gave a state that is counted. r²SCAN's valence band lies above HSE06's, and may cover a donor level. So any level near that band may be wrong, and a positive charge may be stable."]}, "run_times": {"this_property": ["Our DFT code, r²SCAN single point (16 atoms, 36 k-points): 10 s on 4 vCPUs (AMD EPYC).", "Our DFT code, HSE06 single point with band energies (16 atoms, 54 k-points, bands at 3 k-points): 4.8 min on 16 vCPUs (AMD EPYC).", "Our DFT code, r²SCAN single point with band energies (16 atoms, 64 k-points, bands at 4 k-points): 28 s on 4 vCPUs (AMD EPYC).", "Our DFT code, r²SCAN DFPT permittivity and Born charges with their ground state (16 atoms, 36 k-points): 5.7 min on 16 vCPUs (AMD EPYC).", "Our DFT code, r²SCAN DFPT Γ-point phonons with their ground state (16 atoms, 36 k-points): 51 min on 16 vCPUs (AMD EPYC).", "pydefect, finite-size charge corrections, 10 runs: 2 s each on 4 vCPUs (AMD EPYC), summing to 20 s.", "Our DFT code, HSE06 single point of the perfect supercell for the step to the valence-band top (64 atoms, 1 k-point): 22 s on 16 vCPUs (Intel Xeon).", "Our DFT code, HSE06 single point with band edges for the step to the valence-band top (16 atoms, 64 k-points): 30 s on 16 vCPUs (Intel Xeon).", "Its runs, timed or not, include those on the perfect crystal, and the semilocal search for the defect's structures."]}}